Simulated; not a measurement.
{"property": "adsorption energy", "adsorbate": "CO", "adsorbate_name": "carbon monoxide", "adsorbate_formula": "CO", "surface": "TiN(111), with a full layer of NH in the places of the next N", "series": ["Adsorption of light diatomic gases on TiN(111), with a full layer of NH in the places of the next N, changing the molecule", "Adsorption of CO on NHx-ended nitrides, changing the nitride", "Adsorption of CO on TiN(111), changing how the surface is ended"], "definition": "The energy of the slab with one adsorbate, less those of the relaxed clean slab and the free adsorbate, so that a negative one means binding. It has no zero-point, thermal or spin–orbit term.", "method": "Plane-wave PAW DFT, with a dipole correction and Gaussian smearing of 0.2 eV, extrapolated to none. r²SCAN+rVV10 relaxed the slabs at a cutoff of 570 eV with a shifted 2×2 mesh, and their energies are single points with a shifted 3×3 mesh. rev-vdW-DF2, vdW-DF2 and RPBE each relaxed the lowest structure and its references again, with no search of its own (so a looser form may be lower in it) and with the slab scaled to its own lattice, at 510 eV (570 for vdW-DF2). The free adsorbate is in a box, at Γ with 0.01 eV of smearing. The DFT code's cutoffs are the middle of a smooth edge, and its single points have its search for lower electronic states. The slab's runs have no spin.", "slab": "The slab was cut from the bulk crystal, with 7 atomic layers, of which 4 are Ti. The lowest 3 are held at the bulk's places. A held layer of O covers its back. Its cell has 48 Ti, 48 N, 12 H and 12 O, and one adsorbate on one side, which is 1.08 per nm².", "search": "The learned potential PET-MAD with D3 and another learned potential proposed poses from 208 starts and 24 further moves. DFT took a few steps in 10 trials, and went on to relax 3. The search was for the whole molecule, and didn't look for its reactions, whose products may lie much lower. Starts were put in contact, so a barrier may lie between the gas and a structure here.", "known_errors": "This sort of face wasn't checked against measurements. On others r²SCAN+rVV10 mostly bound small adsorbates too strongly, with mean errors of 23% for atoms, radicals and CO on bare metals, 31% for other molecules there and 41% on bare conducting compounds. Against the RPA on its own structures, on Cu, Ru, Mo and TiN, r²SCAN+rVV10 bound molecules more strongly by 0.42 eV on average (44%, in 38 cases), and atoms and radicals by 0.45 eV (12%, in 17). rev-vdW-DF2 did so by 21% and 13%. In 70 random cases, two searches that were at least as thorough as this one differed by over 0.05 eV in five (by up to 1.2 eV, or about 50%), and in a sixth only one of them found a minimum with the molecule whole. So a lower structure is missed in a few per cent or more. In 25 cases, 1.3 to 2 times the area moved the energy by 0.02 eV on average (1%), and 0.19 at most. On ten metallic faces two more held layers moved CO's and O's energies by 0.06 eV on average (2%), and by 0.13 at most.", "notes": ["The full, ordered layer is an idealised ending."], "adsorption_energy_eV": {"r²SCAN+rVV10": -0.57, "rev-vdW-DF2": -0.68, "vdW-DF2": -0.11, "RPBE": -0.24}, "agreement": "The 4 functionals agree on the sign. They span 0.57 eV, or 100% of r²SCAN+rVV10's value.", "in_r²SCAN+rVV10": {"geometry": {"about": "A bond here is a distance within 0.4 Å of the sum of two covalent radii, or 0.3 Å with H.", "binding": "Its C is bonded to 1 N of the surface. Within the slab 1 N–H bond opened and 1 N–H bond formed.", "bonds_to_the_surface": {"adsorbate C to surface N (which had bonds to 1 H and 3 Ti)": {"ang": [1.21], "bond_index_ICOBI": [1.9]}}, "height_of_its_lowest_C_over_the_outermost_N_ang": 1.29, "its_most_changed_bonds_free_and_adsorbed_ang": {"C–O": [[1.126, 1.171]]}, "largest_move_in_the_slab_but_for_H_ang": {"N": 0.23}, "shortest_distance_to_its_periodic_images_ang": 10.16}, "parts_of_the_energy_eV": {"straining_the_slab": 2.83, "straining_the_adsorbate": 0.11, "joining_the_two_in_those_shapes": -3.51}, "rVV10's_term_within_the_whole_eV": -0.15, "bader_charges_e": {"net_on_the_adsorbate's_atoms": 0.84, "at_its_closest_bonds_before_and_after": {"adsorbate C": [1.21, 2.04], "surface N (which had bonds to 1 H and 3 Ti)": [-1.45, -1.61]}}, "dipole_of_the_free_adsorbate_debye": 0.18, "work_function_clean_and_covered_eV": [2.49, 2.88], "vibrations": {"about": "Harmonic and unscaled. The slab is fixed but for atoms bonded to the adsorbate (unless 6.5 or more times as heavy as their partner), so some modes are partly the slab's. The zero-point change is with all of it fixed. The adsorbed list has only modes with over 12% of their kinetic energy on the adsorbate. Modes against the surface are rough, and those under 100 cm⁻¹ aren't listed.", "free_per_cm": [2196], "adsorbed_per_cm": [2276, 1350, 640, 624, 344, 335, 233], "change_of_zero_point_energy_on_adsorption_eV": 0.12}, "other_relaxed_structures": [{"binding": "Its C is bonded to 1 N of the surface. Within the slab 1 N–H bond opened and 1 N–H bond formed.", "closest_bonds": ["adsorbate C to surface N (which had bonds to 1 H and 3 Ti), 1.21 Å"], "energy_from_the_same_zero_eV": -0.54}, {"binding": "No atom of it is within bonding distance of the surface, and it has no ordinary hydrogen bond.", "energy_from_the_same_zero_eV": -0.14}], "structure": {"about": "In Å, from the slab's nearest atom, with z along the outward normal.", "cell_ang": [[10.347, 0.0, 0.0], [-5.174, 8.961, 0.0], [0.0, 0.0, 27.0]], "adsorbate": ["C 0.25 -0.10 1.18", "O 0.51 -0.20 2.32"], "nearest_atoms_of_the_slab": ["N 0.00 0.00 0.00", "H 2.59 -1.54 0.88", "H 2.59 1.52 0.88", "H 0.03 -3.01 0.87", "Ti 0.92 -1.56 -1.28", "H -1.91 1.89 0.68", "N 2.59 -1.49 -0.14", "Ti 0.91 1.57 -1.27", "N 2.58 1.50 -0.14", "H -2.57 -1.50 0.87", "N 0.02 -2.98 -0.14", "Ti -1.76 -0.04 -1.29", "H 0.09 3.06 0.87", "N -0.01 2.98 -0.14", "N -2.55 1.40 0.06", "N -2.57 -1.50 -0.14", "H -3.24 0.99 0.68"]}}, "as_the_other_functionals_relaxed_it": {"rev-vdW-DF2": {"lattice_longer_by_percent": 0.1, "bond_from_its_C_to_N_ang": 1.22}, "vdW-DF2": {"lattice_longer_by_percent": 2.5, "bond_from_its_C_to_N_ang": 1.22}, "RPBE": {"lattice_longer_by_percent": 1.2, "bond_from_its_C_to_N_ang": 1.22}}, "orbital_levels_from_the_vacuum_eV": {"about": "An empty level within 1.2 eV of the vacuum is left out.", "r²SCAN+rVV10": {"free_adsorbate": {"highest_filled": -9.43, "lowest_empty": -1.61}}}, "runs_below": "They are those on the slab with its adsorbate, and any that ran out of memory. The references' had like inputs, and are left out with their warnings. The first steps were stopped after six on purpose, which the DFT code can call a failure.", "run_times": ["relaxations with a learned potential, and not DFT (122 atoms): 23 s on one shared H100.", "search for poses with the learned potential PET-MAD-S 1.6.0 and D3 (122 atoms): 1,134 s on 16 vCPUs (AMD EPYC).", "r²SCAN+rVV10 first steps from several poses in the DFT code, 3 runs (122 atoms): 370 to 662 s each on 8 vCPUs (AMD EPYC).", "r²SCAN+rVV10 relaxation (122 atoms): 97 s on 8 vCPUs (AMD EPYC).", "r²SCAN+rVV10 forces at displaced structures, for vibrations, in the DFT code (122 atoms): 1,303 s on 8 vCPUs (AMD EPYC).", "r²SCAN+rVV10 single point, 3 runs (122 atoms): 510 to 762 s each on 8 vCPUs (AMD EPYC).", "rev-vdW-DF2 relaxation (122 atoms): 343 s on 8 vCPUs (AMD EPYC).", "rev-vdW-DF2 single point (122 atoms): 137 s on 8 vCPUs (AMD EPYC).", "vdW-DF2 relaxation (122 atoms): 315 s on 8 vCPUs (AMD EPYC).", "vdW-DF2 single point (122 atoms): 208 s on 8 vCPUs (AMD EPYC).", "RPBE relaxation (122 atoms): 139 s on 8 vCPUs (AMD EPYC).", "RPBE single point (122 atoms): 126 s on 8 vCPUs (AMD EPYC)."]}